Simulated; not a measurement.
{"formula": "Sr2ZnTeO6", "space_group": "C2/m", "property": "Raman spectrum", "method": {"name": "harmonic modes at Γ, from force constants, Born charges and Raman tensors by perturbation theory in r²SCAN, with Placzek's formula for a powder's areas at 532 nm and 300 K, off resonance", "program": "The DFT code, with our own scripts for the modes, their symmetries and their areas", "known_error": "In our tests on 40 insulators, half of 110 measured Raman lines were met within 1.4%, and nine in ten within 7%; the line of largest area was the one that is measured strongest in 8 of 10 crystals (whose spectra we took from memory), and no efficiency was set against a measured one."}, "notes": ["Strongest means of largest area. Widths aren't calculated, and a narrow line may stand taller.", "Only a few kinds of bond are examined in naming a mode's motion, so it may also stretch others.", "Wavevectors q are in the reciprocal axes of the conventional cell.", "The values leave out spin–orbit coupling.", "The remaining notes are on the crystal's structure and ground state.", "The gap of an oxide of Zn, Cd, In or tetravalent Sn in r²SCAN is often half the real one."], "caution": "Some of these results are doubtful; see the notes after them.", "structure": {"cell": {"a": 9.711, "b": 5.612, "c": 5.671, "beta": 125.55}, "sites": [["Sr", "4i", 0.2501, 0, 0.7473], ["Zn", "2a", 0, 0, 0], ["Te", "2d", 0, 0.5, 0.5], ["O", "4i", 0.2598, 0, 0.2032], ["O", "8j", 0.03, 0.2588, 0.292]], "relaxed_in": "r²SCAN", "starting_structure": "a calculated one from the Open Quantum Materials Database"}, "values": {"lines_allowed_by_symmetry": 12, "strongest_line_cm-1": 737, "strongest_line_percent_of_area": 81, "strongest_line_efficiency_1e-9_per_cm_per_sr": 830, "total_efficiency_1e-9_per_cm_per_sr": 1000, "lines": [{"frequency_cm-1": 57, "symmetry": "Bg", "area_percent_of_strongest": 3, "kinetic_energy_and_motion": "O 100%"}, {"frequency_cm-1": 62, "symmetry": "Bg", "area_percent_of_strongest": 2, "kinetic_energy_and_motion": "O 93%"}, {"frequency_cm-1": 137, "symmetry": "Bg", "area_percent_of_strongest": 1, "kinetic_energy_and_motion": "Sr 93%"}, {"frequency_cm-1": 140, "symmetry": "Ag", "area_percent_of_strongest": 1, "kinetic_energy_and_motion": "Sr 100%"}, {"frequency_cm-1": 144, "symmetry": "Ag", "area_percent_of_strongest": 1, "kinetic_energy_and_motion": "Sr 82%, O 18%"}, {"frequency_cm-1": 191, "symmetry": "Ag", "area_percent_of_strongest": 1, "kinetic_energy_and_motion": "O 81%, Sr 19%"}, {"frequency_cm-1": 399, "symmetry": "Bg", "area_percent_of_strongest": 2, "kinetic_energy_and_motion": "O 100%"}, {"frequency_cm-1": 410, "symmetry": "Ag", "area_percent_of_strongest": 2, "kinetic_energy_and_motion": "O 100%"}, {"frequency_cm-1": 428, "symmetry": "Ag", "area_percent_of_strongest": 2, "kinetic_energy_and_motion": "O 100%"}, {"frequency_cm-1": 545, "symmetry": "Bg", "area_percent_of_strongest": 4, "kinetic_energy_and_motion": "O 100%; stretches Te–O"}, {"frequency_cm-1": 546, "symmetry": "Ag", "area_percent_of_strongest": 3, "kinetic_energy_and_motion": "O 100%; stretches Te–O"}, {"frequency_cm-1": 737, "symmetry": "Ag", "area_percent_of_strongest": 100, "kinetic_energy_and_motion": "O 100%; stretches Te–O"}], "optical_modes_by_where_symmetry_allows_them": {"Raman": "7Ag + 5Bg", "infrared": "6Au + 9Bu"}, "mean_electronic_permittivity": 3.92}, "ground_state": {"method": "r²SCAN", "program": "dft", "energy_above_hull_meV_per_atom": 6, "magnetic_order": "none"}, "notes_on_the_results": {"notes": ["In the vibration at 737 cm⁻¹, with the largest move of an atom taken as 0.1 Å, the first-order changes of length include +0.10 Å for Te–O (1.93 Å long) and −0.10 Å for Zn–O (2.08 to 2.09 Å long).", "For the three strongest lines, the sites with at least 15% of the kinetic energy are: O2 (67%) and O1 (33%) in the Ag line at 737 cm⁻¹; O2 (100%) in the Bg line at 545 cm⁻¹; O2 (99%) in the Bg line at 57 cm⁻¹. An element's sites are numbered in the structure's order.", "With a least direct gap of only 2.42 eV in r²SCAN, the Raman strengths are rough, and in our test a gap of 1.2 eV gave ZnO the wrong strongest line. They grow fast as a gap narrows, so any error in the gap shows in them, and a laser of 2.33 eV that is near the real gap, or above it, gives other strengths, by resonance.", "Its harmonic spectrum, by frozen waves, has a mode of 45i cm⁻¹ at the zone-boundary point q = (1, 0, 0), so the crystal may distort at 0 K, and all of this is for the undistorted structure."]}, "run_times": {"this_property": ["r²SCAN DFPT Γ-point phonons, permittivity and Born charges with their ground state (10 atoms, 5×5×5 k-mesh, further k-points of its own for the field's response): 34 s on 16 vCPUs (AMD EPYC).", "r²SCAN DFPT Raman tensors and χ⁽²⁾ with their ground state (10 atoms, 4×4×4 k-mesh, 6×6×6 k-mesh for the density and further k-points of its own for the field's response): 2.5 min on 16 vCPUs (AMD EPYC).", "Together these used 49 vCPU-minutes."]}}